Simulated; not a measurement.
{"formula": "KLi6BiO6", "space_group": "R-3m", "property": "orbital make-up of the electronic states", "method": {"name": "r²SCAN, with Löwdin's projections of the states", "program": "our DFT code", "known_error": "In our tests on 61 crystals, our DFT code and VASP agreed within 0.05 eV on a centre and 1 point on a share nine times in ten, but another choice of orbitals often changes a share by 10 to 60% of itself, and typically moves a centre by 0.1 eV, or by 0.3 for an early metal's d and 0.7 for a metal's p."}, "notes": ["Our DFT code projects the states on free atoms' orbitals, made orthogonal by Löwdin's method, and our own script averages over energy, so counts and shares are approximate.", "A shell's centre is the mean energy of the middle 80% of its filled states, over all its element's atoms, and its marks are the means around their 10% and 90% points. Its count includes its share of the bonds, so a formally empty shell has one too.", "What a shell has below the lowest energy that is counted, as in the 2s bands of N, O and F, is left out, so its count can be short.", "Energies are from the valence-band top, and states are counted down to −12 eV, or −17 for K 3p and Bi 6s. A shell may have gaps between its marks, so its centre is a mean and needn't be a level. Weight in a distant band can pull a mark far out, and the centre too.", "The shares of the highest filled and the lowest empty state are means over any states that are degenerate with them. Those within 0.3 eV can differ, since a flatter band nearby can outweigh that state.", "The rest of the states lies in shells that aren't named, such as most elements' outer s, or in no orbital, as between the atoms. Most metals' empty p shells aren't projected on, so their neighbours' counts and shares take in part of that weight.", "These states are calculated without spin–orbit coupling, which would split Bi 6p.", "The remaining notes are on the crystal's structure and ground state.", "The gap in r²SCAN is typically 20 to 30% too narrow, by our tests."], "values": {"filled_shells": {"K 3p": {"electrons_per_atom": 6.0, "centre_eV": -12.69, "lower_mark_eV": -12.8, "upper_mark_eV": -12.6}, "Bi 6s": {"electrons_per_atom": 1.0, "centre_eV": -8.12, "lower_mark_eV": -8.2, "upper_mark_eV": -8.0}, "Bi 6p": {"electrons_per_atom": 1.2, "centre_eV": -3.44, "lower_mark_eV": -3.8, "upper_mark_eV": -2.8}, "O 2p": {"electrons_per_atom": 5.3, "centre_eV": -1.4, "lower_mark_eV": -3.4, "upper_mark_eV": -0.4}}, "shares_within_0.3_eV_of_the_valence_band_top_percent": {"O 2p": 98, "the rest": 2}, "shares_within_0.3_eV_of_the_conduction_band_bottom_percent": {"O 2p": 51, "Bi 6s": 23, "the rest": 26}, "shares_of_the_highest_filled_state_percent": {"O 2p": 99, "the rest": 1}, "shares_of_the_lowest_empty_state_percent": {"O 2p": 48, "Bi 6s": 22, "the rest": 31}}, "structure": {"cell": {"a": 8.399, "c": 7.287}, "sites": [["K", "3a", 0, 0, 0], ["Li", "18g", 0.3448, 0, 0.5], ["Bi", "3b", 0, 0, 0.5], ["O", "18h", 0.1237, 0.8763, 0.6557]], "relaxed_in": "r²SCAN", "starting_structure": "a measured one from the Crystallography Open Database"}, "ground_state": {"method": "r²SCAN", "program": "our DFT code", "energy_above_hull_meV_per_atom": 0, "magnetic_order": "none"}, "notes_on_the_results": {"notes": ["The highest energy at which K 3p holds most of the states is −12.61 eV, and the next band begins 4.20 eV above that."]}, "run_times": {"this_property": ["Our DFT code, r²SCAN single point with density of states (14 atoms, 5×5×5 k-mesh, 11×11×11 k-mesh for the density of states): 9 s on 16 vCPUs (AMD EPYC)."]}}